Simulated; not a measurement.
{"formula": "MgCoSn2V3(PO4)6", "space_group": "P1", "property": "relaxed structure and formation energy", "method": {"name": "r²SCAN+U (U = 2.3 eV on Co and 1 eV on V)", "program": "dft", "known_error": "On oxides and halides with a U in our tests, it missed measured formation enthalpies by 0.03 eV per atom and volumes by 1% on average. Its competing phases and elements may have used any of our builds. Put on one zero, their energies agreed within 0.13 meV per atom in nine of ten, but about one magnetic run in fifty ended in another state."}, "notes": ["DFT took every step of the relaxation. No distortion of lower symmetry was looked for, except any that an order of spins or orbitals brings, so the crystal may be unstable against one.", "The values with spin–orbit coupling rest on a further run, with no atom moved and the spins started along c. All the others leave it out.", "The hull is built from a list of measured and predicted phases of these elements, in the same method. Most of those were relaxed by a learned potential and then loosely by DFT, which in a few left the potential's cell as it was.", "The energies of the metals with a U, and of O₂, F₂ and Cl₂, each have a shift that is fitted to measured formation enthalpies.", "A label such as Sn1 counts that element's sites, in the structure's order.", "In our tests on oxides, the gap in r²SCAN with a U missed measured ones by 0.5 eV on average, and was about as often too wide as too narrow.", "r²SCAN+U can choose the wrong magnetic order, or give one to a crystal that really has none."], "caution": "Some of these results are doubtful; see the notes after them.", "structure": {"cell": {"a": 8.307, "b": 8.321, "c": 9.072, "alpha": 63.18, "beta": 64.81, "gamma": 60.46}, "sites": [["Mg", "1a", 0.0073, 0.0119, -0.0039], ["Co", "1a", 0.7571, 0.097, 0.6848], ["Sn", "1a", 0.4598, 0.7652, 0.6461], ["Sn", "1a", 0.8967, 0.2412, 0.2878], ["V", "1a", 0.0771, 0.4126, 0.7454], ["V", "1a", 0.2807, 0.5939, 0.1485], ["V", "1a", 0.5779, 0.8954, 0.2462], ["P", "1a", 0.1819, 0.2082, 0.4639], ["P", "1a", 0.3805, 0.0019, 0.9481], ["P", "1a", 0.4531, 0.5075, 0.4597], ["P", "1a", 0.6631, 0.2954, 0.9513], ["P", "1a", 0.8958, 0.7995, 0.4317], ["P", "1a", 0.9578, 0.7102, 0.9634], ["O", "1a", 0.0219, 0.8003, 0.2474], ["O", "1a", 0.1506, 0.616, 0.0142], ["O", "1a", 0.1938, 0.2154, 0.6226], ["O", "1a", 0.2057, 0.1923, 0.9183], ["O", "1a", 0.2313, 0.3622, 0.3002], ["O", "1a", 0.295, 0.5039, 0.6214], ["O", "1a", 0.2958, 0.8509, 0.9845], ["O", "1a", 0.3278, 0.0072, 0.4391], ["O", "1a", 0.3847, 0.5804, 0.2986], ["O", "1a", 0.4127, 0.9713, 0.1144], ["O", "1a", 0.5205, 0.4712, 0.0157], ["O", "1a", 0.5333, 0.6541, 0.4344], ["O", "1a", 0.5566, 0.9811, 0.7988], ["O", "1a", 0.6086, 0.2991, 0.8104], ["O", "1a", 0.6204, 0.3082, 0.4665], ["O", "1a", 0.6876, 0.1032, 0.1026], ["O", "1a", 0.6867, 0.861, 0.4284], ["O", "1a", 0.7963, 0.7109, 0.1293], ["O", "1a", 0.8669, 0.2966, 0.8901], ["O", "1a", 0.9018, 0.9557, 0.4753], ["O", "1a", 0.9456, 0.603, 0.5641], ["O", "1a", 0.9481, 0.9184, 0.8499], ["O", "1a", 0.9594, 0.5948, 0.874], ["O", "1a", 0.9765, 0.2248, 0.4896]], "relaxed_in": "r²SCAN+U (U = 2.3 eV on Co and 1 eV on V)", "before_relaxation": {"source": "a calculated one from the Materials Project", "space_group": "P1", "cell": {"a": 8.452, "b": 8.481, "c": 9.193, "alpha": 62.82, "beta": 64.39, "gamma": 60.23}, "sites": [["Mg", "1a", 0, 0, 0], ["Co", "1a", 0.7529, 0.0981, 0.6844], ["Sn", "1a", 0.4577, 0.7685, 0.6492], ["Sn", "1a", 0.8979, 0.2407, 0.2833], ["V", "1a", 0.0785, 0.4068, 0.7457], ["V", "1a", 0.2807, 0.5952, 0.1479], ["V", "1a", 0.5756, 0.8949, 0.2467], ["P", "1a", 0.1819, 0.2082, 0.4616], ["P", "1a", 0.379, 0.003, 0.9481], ["P", "1a", 0.4534, 0.5078, 0.4575], ["P", "1a", 0.6656, 0.2957, 0.9493], ["P", "1a", 0.8921, 0.7989, 0.4348], ["P", "1a", 0.955, 0.708, 0.9647], ["O", "1a", 0.0221, 0.7972, 0.2512], ["O", "1a", 0.147, 0.6245, 0.0131], ["O", "1a", 0.1891, 0.2105, 0.6239], ["O", "1a", 0.2122, 0.197, 0.9203], ["O", "1a", 0.2314, 0.3642, 0.3006], ["O", "1a", 0.2902, 0.5023, 0.6149], ["O", "1a", 0.2896, 0.8582, 0.9811], ["O", "1a", 0.3301, 0.0105, 0.4351], ["O", "1a", 0.393, 0.5778, 0.2929], ["O", "1a", 0.4128, 0.9635, 0.1154], ["O", "1a", 0.522, 0.4737, 0.0081], ["O", "1a", 0.5253, 0.6559, 0.4371], ["O", "1a", 0.5556, 0.9804, 0.7988], ["O", "1a", 0.62, 0.3022, 0.8027], ["O", "1a", 0.6206, 0.3107, 0.4669], ["O", "1a", 0.6824, 0.1055, 0.1008], ["O", "1a", 0.686, 0.8597, 0.4271], ["O", "1a", 0.7964, 0.7079, 0.1323], ["O", "1a", 0.8712, 0.2891, 0.8974], ["O", "1a", 0.8966, 0.9562, 0.4752], ["O", "1a", 0.9362, 0.6065, 0.5704], ["O", "1a", 0.9413, 0.9159, 0.8494], ["O", "1a", 0.9629, 0.5871, 0.8808], ["O", "1a", 0.9802, 0.2224, 0.4847]]}}, "values": {"formation_energy_eV_per_atom": -2.389, "energy_above_hull_meV_per_atom": 55, "band_gap_eV": 0.5, "gap_is_direct": true, "least_direct_gap_eV": 0.5, "density_g_per_cm3": 3.69, "volume_Å3_per_atom": 12.7, "magnetic_order": "ferromagnetic", "kind_of_order_is_decided_in_this_method": false, "net_moment_μB_per_formula_unit": 8.0, "formation_energy_with_spin_orbit_eV_per_atom": -2.388, "band_gap_with_spin_orbit_eV": 0.5, "dimensions_of_bonding": 3, "is_polar": true, "nearest_neighbours_Å": {"P–O": 1.5, "V–O": 1.84, "Co–O": 2.0, "Mg–O": 2.02, "Sn–O": 2.13}, "neighbours": {"Mg": "6 O at 2.02 to 2.44 Å [1 more O at 2.85 Å]", "Co": "6 O at 2.00 to 2.26 Å [CoO₆ octahedron, uneven bonds, angles 73 to 102°]", "Sn1": "3 O (1 at 2.22 and 2 at 2.23 Å) [distorted SnO₃ trigonal pyramid]", "Sn2": "3 O (1 at 2.13, 1 at 2.14 and 1 at 2.20 Å) [distorted SnO₃ trigonal pyramid]", "V1": "6 O at 1.94 to 2.07 Å [VO₆ octahedron, angles 80 to 95°]", "V2": "6 O at 1.84 to 2.12 Å [VO₆ octahedron, uneven bonds, angles 76 to 99°]", "V3": "6 O at 1.89 to 2.17 Å [VO₆ octahedron, uneven bonds, angles 75 to 107°]", "P1, P2, P3, P4, P5 and P6": "4 O at 1.50 to 1.58 Å", "O1, O7, O16 and O19": "1 P at 1.54 to 1.58 Å, 1 V at 2.01 to 2.12 Å and 1 Mg at 2.02 to 2.25 Å", "O2, O3, O5, O6, O9, O10, O11, O18, O21 and O23": "1 P at 1.50 to 1.57 Å and 1 V at 1.84 to 2.01 Å (P–O–V 137 to 161°)", "O4": "1 P at 1.54 Å, 1 V at 1.97 Å (P–O–V 145°) and 1 Mg at 2.44 Å", "O8, O12 and O17": "1 P at 1.55 to 1.56 Å, 1 V at 2.05 to 2.17 Å and 1 Sn at 2.22 to 2.23 Å", "O13 and O14": "1 P at 1.51 Å and 1 Co at 2.00 to 2.03 Å (P–O–Co 125 to 134°)", "O15, O20 and O24": "1 P at 1.55 to 1.56 Å, 1 Sn at 2.13 to 2.20 Å and 1 Co at 2.25 to 2.26 Å", "O22": "1 P at 1.55 Å, 1 Mg at 2.11 Å and 1 Co at 2.16 Å"}, "shortest_distances_of_other_pairs_Å": {"Mg–P": 2.72, "Co–Sn": 3.11, "Mg–V": 3.12, "Sn–V": 3.13, "Mg–Sn": 3.5, "Mg–Co": 3.81}, "lowest_mixture_of_other_formulas": [{"formula": "VPO4", "space_group": "Cmcm", "share_of_atoms": 0.378, "formation_energy_eV_per_atom": -2.574, "structure_is_from": "the Materials Project"}, {"formula": "MgCo2(PO4)2", "space_group": "P2_1/c", "share_of_atoms": 0.176, "formation_energy_eV_per_atom": -2.353, "structure_is_from": "the Materials Project"}, {"formula": "Mg3V4(PO4)6", "space_group": "P-1", "share_of_atoms": 0.167, "formation_energy_eV_per_atom": -2.71, "structure_is_from": "the Materials Project"}, {"formula": "SnPO4", "space_group": "P2_1/c", "share_of_atoms": 0.162, "formation_energy_eV_per_atom": -2.233, "structure_is_by_analogy": true}, {"formula": "Sn3(PO4)2", "space_group": "P2_1/c", "share_of_atoms": 0.117, "formation_energy_eV_per_atom": -2.084, "structure_is_from": "the Materials Project"}], "energy_above_that_mixture_meV_per_atom": 55, "lower_form_from_a_second_start": {"space_group": "P1", "cell": {"a": 8.341, "b": 8.418, "c": 9.211, "alpha": 62.12, "beta": 63.62, "gamma": 59.85}, "sites": [["Mg", "1a", 0.079, 0.0401, -0.1254], ["Co", "1a", 0.7542, 0.1119, 0.6792], ["Sn", "1a", 0.486, 0.7268, 0.6443], ["Sn", "1a", 0.9021, 0.2202, 0.282], ["V", "1a", 0.0665, 0.4224, 0.7502], ["V", "1a", 0.2791, 0.5977, 0.1492], ["V", "1a", 0.562, 0.9057, 0.2461], ["P", "1a", 0.1785, 0.2039, 0.4639], ["P", "1a", 0.3848, -0.0008, 0.9548], ["P", "1a", 0.4586, 0.5057, 0.4457], ["P", "1a", 0.6601, 0.3017, 0.9509], ["P", "1a", 0.8921, 0.7874, 0.4431], ["P", "1a", 0.9556, 0.7178, 0.9632], ["O", "1a", 0.0433, 0.7603, 0.2772], ["O", "1a", 0.1425, 0.6264, 0.0218], ["O", "1a", 0.1634, 0.2086, 0.6349], ["O", "1a", 0.2273, 0.195, 0.8945], ["O", "1a", 0.238, 0.3622, 0.3118], ["O", "1a", 0.2828, 0.5133, 0.5951], ["O", "1a", 0.2981, 0.8555, 0.9803], ["O", "1a", 0.3278, 0.0049, 0.4442], ["O", "1a", 0.4196, 0.5724, 0.2743], ["O", "1a", 0.3817, 0.9762, 0.131], ["O", "1a", 0.5187, 0.4869, -0.0014], ["O", "1a", 0.5355, 0.6501, 0.4288], ["O", "1a", 0.5785, 0.9666, 0.8247], ["O", "1a", 0.6327, 0.3215, 0.7884], ["O", "1a", 0.6219, 0.3031, 0.4691], ["O", "1a", 0.636, 0.1246, 0.1021], ["O", "1a", 0.6906, 0.854, 0.4215], ["O", "1a", 0.7835, 0.731, 0.1186], ["O", "1a", 0.8686, 0.2824, 0.9142], ["O", "1a", 0.8952, 0.9471, 0.48], ["O", "1a", 0.9048, 0.6032, 0.5977], ["O", "1a", 0.9559, 0.9198, 0.8343], ["O", "1a", 0.9732, 0.5884, 0.8815], ["O", "1a", 0.9774, 0.2235, 0.4758]]}}, "notes_on_the_results": {"notes": ["Another state ties with parallel spins, which are shown by convention.", "Through its 6 O, Mg shares edges with 2 V and 2 P, and corners with 1 Co, 1 V and 2 P. Through its 6 O, Co shares a face with 1 Sn, and corners with 1 Mg and 6 P. Through its 3 O, Sn1 shares a face with 1 V, and corners with 3 P. Through its 3 O, Sn2 shares a face with 1 Co, and corners with 3 P. Through their 6 O, V1 and V2 each share an edge with 1 Mg, and corners with 6 P. Through its 6 O, V3 shares a face with 1 Sn, and corners with 1 Mg and 6 P. Through its 4 O, each P shares an edge with 0 to 1 Mg, and corners with 0 to 1 Mg, 1 Co, 0 to 2 Sn and 3 V.", "Started from a learned potential's guess instead, DFT relaxes the crystal into another form, with space group P1 and 12.85 Å³ per atom, which is 4 meV per atom lower. That form is ferromagnetic, with moments of up to 2.60 μB within atomic spheres.", "Neighbours in that form: Mg has 5 O (4 at 1.98 to 2.02 and 1 at 2.30 Å) [1 more O at 2.94 Å]. Co has 6 O at 1.99 to 2.35 Å [CoO₆ octahedron, uneven bonds, angles 73 to 100°]. Sn1 has 4 O (3 at 2.17 to 2.37 and 1 at 2.81 Å) [SnO₄, all to one side, with angles of 68 to 149°; 2 more O at 2.98 Å]. Sn2 has 3 O (1 at 2.15, 1 at 2.18 and 1 at 2.20 Å) [distorted SnO₃ trigonal pyramid]. V1 and V3 have 6 O at 1.91 to 2.14 Å [VO₆ octahedron, uneven bonds, angles 76 to 103°]. V2 has 6 O at 1.84 to 2.03 Å [VO₆ octahedron, uneven bonds, angles 84 to 99°]. P1, P2, P3, P4, P5 and P6 have 4 O at 1.50 to 1.58 Å. O1, O2, O5, O6, O9, O10, O11, O16, O18, O21 and O23 have 1 P at 1.50 to 1.57 Å and 1 V at 1.84 to 1.99 Å (P–O–V 138 to 168°). O3, O7 and O19 have 1 P at 1.54 to 1.58 Å, 1 Mg at 1.98 to 2.02 Å and 1 V at 2.03 to 2.14 Å. O4 has 1 P at 1.54 Å, 1 V at 1.96 Å (P–O–V 162°) and 1 Mg at 2.30 Å. O8, O12 and O17 have 1 P at 1.54 to 1.56 Å, 1 V at 2.07 to 2.11 Å and 1 Sn at 2.17 to 2.37 Å. O13 has 1 P at 1.50 Å and 1 Co at 1.99 Å (P–O–Co 137°). O14 has 1 P at 1.53 Å, 1 Co at 2.03 Å (P–O–Co 127°) and 1 Sn at 2.81 Å. O15, O20 and O24 have 1 P at 1.55 to 1.56 Å, 1 Co at 2.18 to 2.35 Å and 1 Sn at 2.15 to 2.20 Å. O22 has 1 P at 1.55 Å, 1 Mg at 1.99 Å and 1 Co at 2.17 Å. The shortest Mg–V distance is 2.83 Å, Co–Sn 3.12 Å, Sn–V 3.14 Å, Mg–Co 3.55 Å and Mg–Sn 3.58 Å.", "The other values and the later notes are of the crystal, and not of that form.", "The formation energy is relative to hcp Mg, Co's fitted energy, grey Sn, V's fitted energy, black P (measured enthalpies usually start from red P or else from white P, which lies higher) and O₂'s fitted energy.", "No other structure of this formula was found to lie lower.", "The magnetic order is undecided, since the lowest states are too close to rank with confidence.", "Occupations of the d shells' natural orbitals, out of 1 for each spin, with U = 2.3 eV on Co and 1 eV on V: Co, majority 1.00 × 3, 0.99 × 2 and minority 1.00 × 2, 0.10, 0.08, 0.03; V1, majority 0.98, 0.97, 0.25, 0.19, 0.13 and minority 0.20, 0.18, 0.10, 0.07 × 2; V2, majority 0.99, 0.32, 0.28, 0.25, 0.24 and minority 0.28, 0.25, 0.18, 0.17, 0.11; V3, majority 0.99, 0.98, 0.23, 0.20, 0.14 and minority 0.20, 0.18, 0.10, 0.07, 0.06.", "The electrons with a U may settle in several states, and this is the lowest that a search found in this cell.", "The band gap is direct, at a point near k = (0.43, 0, 0.39). Both edges of the gap belong to the majority spin. The valence bands are as high at a point near k = (0.43, 0.33, 0.33), to within 0.01 eV. Here k is in the reciprocal axes of the conventional cell."]}, "run_times": {"relaxation_and_ground_state": ["The learned potential PET-OMat, first guess at the structure, which DFT may not use (37 atoms): 17 s on 4 vCPUs (Intel Xeon).", "r²SCAN+U single point, 160 runs: from 13 s (37 atoms, 12 k-points, spin-polarised, light settings) to 8.0 min (74 atoms, 48 k-points, spin-polarised) on 16 vCPUs, summing to 4.5 h.", "r²SCAN+U search for the lowest filling of the orbitals, 4 runs (37 atoms, 8 k-points, spin-polarised, light settings): 28 s to 3.8 min each on 16 vCPUs (AMD EPYC), summing to 8.5 min.", "r²SCAN+U relaxation, 6 runs (spin-polarised): from 75 s (37 atoms, 3×3×3 k-mesh, 7 steps) to 4.0 min (74 atoms, 24 k-points, 8 steps) on 16 vCPUs, summing to 17 min.", "r²SCAN+U single point with band energies, 3 runs (37 atoms, spin-polarised): from 40 s (3×3×3 k-mesh, bands at 21 k-points) to 7.8 min (96 k-points, bands at 197 k-points) on 16 vCPUs, summing to 9.9 min.", "r²SCAN+U+SOC single point with band energies (37 atoms, 3×3×3 k-mesh, bands at 21 k-points): 5.0 min on 16 vCPUs (Intel Xeon).", "Together these used 83 vCPU-hours."]}}